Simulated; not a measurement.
{"formula": "Na2LaPuSe4", "space_group": "P2/m", "property": "Bader charges", "method": {"name": "r²SCAN+rVV10, with Bader's analysis of the density", "program": "our DFT code", "known_error": "In our tests on over 100 crystals, our DFT code's and VASP's mean charges of an element differed by 0.01 e in the median, and by about 0.3 e at most, in perchlorates, where our DFT code's match a calculation with all the electrons."}, "notes": ["A Bader charge is not an oxidation state: in a salt it's usually smaller, and in an alloy it also counts how the atoms share the space.", "Our own script averages the atoms' charges, and gives any maximum of the density on a bond between two like atoms of a non-metal or metalloid to those atoms.", "The values leave out spin–orbit coupling.", "The remaining notes are on the crystal's structure and ground state.", "A partly filled 5f shell has several states in r²SCAN, and a calculation can end in one that is up to 0.1 eV per atom above the lowest, with another gap and another ranking of the magnetic orders.", "r²SCAN puts the filled 5f levels of plutonium too high and the empty ones too low, so the real gap may be much wider than r²SCAN's.", "With spin–orbit coupling a gap in r²SCAN+rVV10 is usually too narrow, so it needn't be nearer the real one than the gap without.", "r²SCAN+rVV10 can choose the wrong magnetic order, or give one to a crystal that really has none."], "caution": "The crystal's structure or ground state is in some doubt; see the notes after the results.", "values": {"mean_charges_e": {"Na": 0.86, "La": 1.83, "Pu": 1.74, "Se": -1.32}, "mean_basin_volumes_Å3": {"Na": 9.8, "La": 21.8, "Pu": 21.7, "Se": 38.7}}, "structure": {"cell": {"a": 7.265, "b": 4.306, "c": 7.41, "beta": 110.04}, "sites": [["Na", "1a", 0, 0, 0], ["Na", "1f", 0, 0.5, 0.5], ["La", "1e", 0.5, 0.5, 0], ["Pu", "1g", 0.5, 0, 0.5], ["Se", "2m", 0.2587, 0, 0.7468], ["Se", "2n", 0.2624, 0.5, 0.2605]], "relaxed_in": "r²SCAN+rVV10", "starting_structure": "a calculated one from the Alexandria database"}, "ground_state": {"method": "r²SCAN+rVV10", "program": "our DFT code", "energy_above_hull_meV_per_atom": 2, "magnetic_order": "antiferromagnetic", "kind_of_order_is_decided_in_this_method": false}, "notes_on_the_results": {"notes": ["The remaining notes are on the crystal's structure and ground state.", "The ground state's moments on plutonium are the spins alone, without the orbital moments that spin–orbit coupling brings. The real moments on plutonium, and their order, may be quite different, or they may vanish.", "The magnetic order is undecided, since the lowest states are too close to rank with confidence.", "The gap depends on the order: in r²SCAN+rVV10 and on the same k-points, another state, with a net moment of 5.0 μB per formula unit, has a gap that is 0.30 eV narrower."]}, "run_times": {"this_property": ["Our DFT code, r²SCAN+rVV10 single point with Bader charges (16 atoms, 105 k-points, spin-polarised): 63 s on 16 vCPUs (Intel Xeon)."]}}